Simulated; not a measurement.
{"formula": "Sc3MnCo2", "space_group": "P4/mmm", "property": "orbital make-up of the electronic states", "method": {"name": "r²SCAN, with Löwdin's projections of the states", "program": "our DFT code", "known_error": "In our tests on 61 crystals, our DFT code and VASP agreed within 0.05 eV on a centre and 1 point on a share nine times in ten, but another choice of orbitals often changes a share by 10 to 60% of itself, and typically moves a centre by 0.1 eV, or by 0.3 for an early metal's d and 0.7 for a metal's p."}, "notes": ["Our DFT code projects the states on free atoms' orbitals, made orthogonal by Löwdin's method, and our own script averages over energy, so counts and shares are approximate.", "A shell's centre is the mean energy of the middle 80% of its filled states, over all its element's atoms, and its marks are the means around their 10% and 90% points. Its count includes its share of the bonds, so a formally empty shell has one too.", "Energies are from the Fermi level, and states are counted down to −12 eV, or −17 for Sc 3d. A shell may have gaps between its marks, so its centre is a mean and needn't be a level. Weight in a distant band can pull a mark far out, and the centre too.", "Densities of states are of both spins, and are converged to about 5%, except beside narrow peaks and in dips. Those at the Fermi level are averaged over about 0.1 eV, so beside a steep edge they take in its tail.", "The rest of the states lies in shells that aren't named, such as most elements' outer s, or in no orbital, as between the atoms. Most metals' empty p shells aren't projected on, so their neighbours' counts and shares take in part of that weight.", "The d shell of Sc is wide enough to take in part of the neighbours' states, so its weight in the filled states and at the Fermi level can be too high.", "The remaining notes are on the crystal's structure and ground state.", "r²SCAN puts the magnetic metals Cr, Fe and Co too low in energy beside many of their compounds, so one that has been made can seem unstable, most of all where that element is among its competing phases.", "r²SCAN can give a metal moments that are too large, or that the real one lacks, and can choose the wrong order."], "structure": {"cell": {"a": 3.193, "c": 10.013}, "sites": [["Sc", "1a", 0, 0, 0], ["Sc", "2g", 0, 0, 0.3064], ["Mn", "1d", 0.5, 0.5, 0.5], ["Co", "2h", 0.5, 0.5, 0.1614]], "relaxed_in": "r²SCAN", "starting_structure": "a calculated one from the Alexandria database"}, "values": {"filled_shells": {"Sc 3d": {"electrons_per_atom": 2.0, "centre_eV": -1.73, "lower_mark_eV": -3.5, "upper_mark_eV": -0.5}, "Mn 3d": {"electrons_per_atom": 5.4, "centre_eV": -3.67, "lower_mark_eV": -4.1, "upper_mark_eV": -1.7}, "Co 3d": {"electrons_per_atom": 7.9, "centre_eV": -1.91, "lower_mark_eV": -3.0, "upper_mark_eV": -1.0}}, "states_at_the_fermi_level_per_eV_per_atom": 0.42, "mean_states_per_eV_per_atom_in_ranges_from_the_fermi_level": {"−1.5 to 0 eV": 1.09, "−0.3 to 0 eV": 0.37, "0 to 0.3 eV": 0.47, "0 to 1.5 eV": 0.84}, "shares_at_the_fermi_level_percent": {"Sc 3d": 45, "Co 3d": 14, "Mn 3d": 10, "the rest": 31}, "states_at_the_fermi_level_per_eV_per_atom_of_its_element": {"Sc 3d": 0.38, "Mn 3d": 0.26, "Co 3d": 0.17}}, "ground_state": {"method": "r²SCAN", "program": "our DFT code", "energy_above_hull_meV_per_atom": 11, "magnetic_order": "ferrimagnetic"}, "notes_on_the_results": {"notes": ["Within 1.5 eV of the Fermi level the density of states, per eV and atom and averaged over about 0.1 eV, is highest (1.82) at −1.00 eV. Within 1.5 eV of the Fermi level it is lowest (0.37) at −0.15 eV."]}, "run_times": {"this_property": ["Our DFT code, r²SCAN single point with density of states (12 atoms, 8×8×8 k-mesh, 15×15×15 k-mesh for the density of states, spin-polarised): 8.2 min on 4 vCPUs (Intel Xeon)."]}}